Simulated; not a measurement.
{"formula": "MgCd3Te4", "space_group": "Amm2", "property": "self-trapping of a carrier as a small polaron", "of": {"carrier": "hole"}, "method": {"name": "r²SCAN+rVV10 supercell at one k-point, searched from several distortions in PBEsol, with the carrier's self-interaction avoided by taking its energy from an orbital of the distorted, neutral cell and its forces from a run with a twentieth of it", "program": "VASP 6.6.1, with our DFT code for the permittivities", "known_error": "In 34 cases in oxides and halides, of which only three were free holes, it agreed with measurement on whether a carrier traps itself."}, "notes": ["Only a few of the crystal's bonds and sites were distorted, so a trap elsewhere isn't ruled out.", "The values leave out spin–orbit coupling.", "The remaining notes are on the crystal's structure and ground state.", "The gap in r²SCAN+rVV10 is typically 20 to 30% too narrow, by our tests.", "With spin–orbit coupling a gap in r²SCAN+rVV10 is usually too narrow, so it needn't be nearer the real one than the gap without."], "caution": "Some of these results are doubtful; see the notes after them.", "structure": {"cell": {"a": 4.596, "b": 9.184, "c": 12.992}, "sites": [["Mg", "2a", 0, 0, 0], ["Cd", "2a", 0, 0, 0.498], ["Cd", "4e", 0.5, 0.2488, 0.249], ["Te", "2b", 0.5, 0, 0.1212], ["Te", "2b", 0.5, 0, 0.6239], ["Te", "4d", 0, 0.247, 0.8752]], "relaxed_in": "r²SCAN+rVV10", "starting_structure": "a calculated one, made by putting other elements into a structure from the Materials Project or the Crystallography Open Database and relaxing it with the learned potential PET-OMat"}, "values": {"trapping_energy_eV": 0.0}, "ground_state": {"method": "r²SCAN+rVV10", "program": "our DFT code", "energy_above_hull_meV_per_atom": 2, "magnetic_order": "none"}, "notes_on_the_results": {"notes": ["The supercell has 48 atoms, and its images lie 12.2 Å apart. In that cell, at one mean-value k-point, away from Γ, VASP relaxed five starting distortions with PBEsol, in which none bound the hole, and then the likeliest of them with r²SCAN+rVV10. In r²SCAN+rVV10, at that k-point, the undistorted cell's highest filled orbital is 83% on Te and 17% on Cd, counting only what lies within spheres about the atoms.", "No self-trapped hole was found. From the likeliest starting structure it spread too far to count as localised in both functionals, even when the forces that it exerts on the atoms were artificially increased. So the trapping energy is given as 0. A large polaron, wider than the cell, isn't ruled out.", "A starting distortion around a single atom was calculated for Te, and for no other element. The valence-band top is mixed with Cd's 4d levels, which r²SCAN+rVV10 puts too high. That favours a free hole, so a hole that would trap itself may have been missed."]}, "run_times": {"this_property": ["Our DFT code, r²SCAN single point, 2 runs (8 atoms): 6 s (32 k-points) and 13 s (128 k-points) on 4 vCPUs (AMD EPYC).", "Our DFT code, r²SCAN single point with band energies, 2 runs (8 atoms, 32 k-points): 6 s (bands at 10 k-points) and 23 s (bands at 63 k-points) on 4 vCPUs (Intel Xeon 6975P-C).", "Our DFT code, r²SCAN DFPT Γ-point phonons, permittivity and Born charges with their ground state (8 atoms, 54 k-points, 250-point k-mesh for the density and further k-points of its own for the field's response): 3.9 min on 4 vCPUs (AMD EPYC 9R45)."]}}